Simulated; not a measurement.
{"formula": "K3TmY2S6", "space_group": "C2/m", "property": "refractive index and optical absorption", "method": {"name": "r²SCAN+rVV10 by independent particles, moved to HSE06's gap, without excitons, local fields, phonons or spin–orbit coupling", "program": "our DFT code", "known_error": "We have no test with 4f electrons held in the core, and in our tests on 54 other crystals with direct gaps over 1.2 eV, it missed the refractive index measured below the gap by 3% on average."}, "notes": ["The 4f electrons of Tm are held in the core, so every transition from or to them is missing, and the real crystal can absorb light below these onsets.", "The onsets share the error of HSE06's gap. In our tests on six semiconductors with 4f electrons in the core, HSE06's gap was narrower than the measured one, mostly an edge of absorption, by 0.35 eV on average and by up to 0.6.", "Coordinates of k are in the reciprocal axes of the conventional cell.", "The remaining notes are on the crystal's structure and ground state.", "Tm is calculated as trivalent, with its 4f electrons held in the core, so their moment and levels are left out. Its PAW file is pslibrary's, regenerated with an added f projector that was set by agreement with VASP.", "Tm's empty 4f level may really lie below the conduction band, and narrow the gap.", "The gap in r²SCAN+rVV10 is usually too narrow, unless a real 4f level lies inside it."], "structure": {"cell": {"a": 6.933, "b": 12.01, "c": 7.623, "beta": 107.66}, "sites": [["K", "2a", 0, 0, 0], ["K", "4g", 0, 0.3327, 0], ["Tm", "2d", 0, 0.5, 0.5], ["Y", "4h", 0, 0.1666, 0.5], ["S", "4i", 0.2384, 0, 0.7035], ["S", "8j", 0.2325, 0.3352, 0.7033]], "relaxed_in": "r²SCAN+rVV10", "starting_structure": "a calculated one from the Alexandria database"}, "values": {"refractive_index_at_long_wavelengths": 2.14, "electronic_permittivity": 4.6, "refractive_index_at_589_nm": 2.24, "refractive_index_at_589_nm_by_polarisation": {"perpendicular to the ab plane": 2.16, "along b": 2.28, "along a": 2.28}, "birefringence_at_long_wavelengths": 0.094, "birefringence_at_589_nm": 0.117, "abbe_number": 16, "onset_of_direct_absorption_at_1_per_μm_eV": 4.03, "onset_above_band_gap_eV": 0.75, "onset_of_direct_absorption_at_10_per_μm_eV": 4.09, "direct_absorption_at_589_nm_per_μm": 0, "efficiency_of_an_ideal_solar_cell_0.5_μm_thick_by_direct_absorption_percent": 0.0}, "ground_state": {"method": "r²SCAN+rVV10", "program": "our DFT code", "energy_above_hull_meV_per_atom": 1, "magnetic_order_without_4f_moments": "none"}, "notes_on_the_results": {"notes": ["Every transition is moved up by 0.63 eV, which makes the least direct gap 3.72 eV, as in HSE06. The band gap in HSE06 is 3.28 eV, and without phonons nothing is absorbed between the two.", "The transition across r²SCAN+rVV10's least direct gap, at a point near k = (0, 0.89, 0), is forbidden or nearly so: its Kane energy 2|p|²/m is under 0.01 eV. The first transition at that point whose mean Kane energy is 1 eV or more lies 0.41 eV higher.", "Direct absorption that is under 1 per μm, but can still matter in a thick piece, begins at the least direct gap of 3.72 eV.", "The polarisations' onsets lie close together: their spread, from where one reaches 1 per μm to where all do, is 0.02 eV.", "Up to 11 eV, the mean ε₂, smoothed by 0.1 eV, has peaks of 7.5 at 4.7 eV, 7.8 at 7.2 eV and 7.2 at 8.3 eV."]}, "run_times": {"this_property": ["Our DFT code, HSE06 single point with band energies (12 atoms, 36 k-points, bands at 4 k-points): 2.1 min on 16 vCPUs (Intel Xeon).", "Our DFT code, r²SCAN+rVV10 single point with independent-particle optics (12 atoms, 4×4×4 k-mesh, 119 bands, k·p interpolation between the k-points): 1.9 min on 4 vCPUs (Intel Xeon).", "Our DFT code, r²SCAN+rVV10 single point with independent-particle optics (12 atoms, 4×4×4 k-mesh, 1 k-point for the optics, 40 empty bands): 40 s on 4 vCPUs (Intel Xeon).", "Together these used 43 vCPU-minutes."]}}